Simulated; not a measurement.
{"material": "AuSn on ZnO(10-10)", "family": "contacts to zinc oxide and gallium oxide", "design": {"semiconductor": "ZnO", "face": "(10-10)", "contact": "AuSn"}, "name": "AuSn on ZnO(10-10)", "semiconductor": "ZnO", "semiconductor_face": "(10-10)", "contact": "AuSn", "contact_structure": "relaxed from COD 1510301", "contact_space_group": "P6_3/mmc", "spin": "none, so any magnetic order is left out", "terminating_element": null, "segregated_element": null, "method": "Periodic cells of alternating semiconductor and contact, each with two interfaces and its own orientation of the contact, which takes the strain. The learned potential PET-MAD chose each cell's endings and arrangement. Our DFT code then relaxed all but the semiconductor's middle in r²SCAN (PAW, 480 eV). A barrier joins r²SCAN's Fermi level to the bulk's HSE06 band edges through the electrostatic potential in that middle, with spin–orbit coupling in the valence edge. It and the interface energy are means of the cell's two interfaces. The interface energy is against the bulk semiconductor and the strained contact, whose strain energy is the learned potential's, at the chemical potentials given, and against the pure element for any added atoms. A relaxation has settled once its forces are under 0.12 eV/Å and the next step promises under 0.03 eV, or once they are under 0.35 eV/Å and two steps have gained under 0.03 eV.", "check_against_measurements": {"summary": "This method failed its comparison with measurements on such contacts. Against published electron barriers of 28 contacts on ZnO and β-Ga₂O₃, it was 0.57 eV off (root mean square), and 0.28 eV too low on average. The difference between two contacts was 0.75 eV off, which is worse than the 0.25 eV of predicting none, as it makes barriers vary with the metal far more than measured ones do. Compounds and interface energies are unchecked. That comparison came before the search was made to favour stoichiometric faces, and a rerun of most of its cases was still worse than predicting none. The calculated gaps of ZnO and β-Ga₂O₃ are only 2.50 and 4.19 eV, against a measured 3.35 (as quoted in Allen's thesis, University of Canterbury, 2008) and 4.88 (as quoted by Mock et al., Physical Review B 96, 245205, 2017), so hole barriers are probably too low. So these values are this method's, and aren't known to be a real contact's.", "properties": {}}, "notes": ["a negative interface energy may mean that the two crystals gain by reacting, or may come from a free chemical potential's being put in the middle of its range. The barrier is that of the arrangements found, and another search could give a different one", "every interface is clean and at 0 K; the search lets the outer 3 to 4 Å of each crystal mix, which for a reactive metal can take up most or all of the contact, as that may be only 11 Å thick", "the search is short and can miss the lowest arrangement, and the barriers have no image lowering or band bending", "the k-mesh is shifted to leave out the zone's centre, so states at a band's very edge aren't sampled; a negative barrier means that the Fermi level lies in the band, and its size is rough", "VASP supplied the band edges' small steps from the k-mesh to the true extrema, and the spin–orbit shift"], "caution": "Some of these results are doubtful; see the notes after them.", "electron_barrier_eV": -0.11, "hole_barrier_eV": 2.61, "hse06_band_gap_eV": 2.5, "interface_energy_J_per_m2": -0.01, "values_are": "means over the cells", "cells_without_a_result": 0, "barrier_standard_error_eV": 0.27, "barrier_standard_error_is": "from the 0.27 eV by which such a contact's cells usually scatter", "chemical_potentials_against_the_elements_eV": {"Zn": -1.64, "O": -1.64, "Au": -0.19, "Sn": -0.19}, "cells": [{"contact_face": "(10-10)", "contact_strains_percent": [-0.8, -6.8], "area_angstrom2": 67.7, "formula": "Au18O65Sn21Zn58", "electron_barrier_eV": -0.11, "hole_barrier_eV": 2.61, "interface_energy_J_per_m2": -0.01, "rough_electron_barriers_at_the_semiconductors_upper_and_lower_faces_from_the_field_in_its_middle_eV": [0.14, -0.36], "k_mesh": [6, 2, 1], "largest_force_eV_per_angstrom": 0.062, "relaxation_settled": true, "thickest_mixed_layer_angstrom": 1.1, "contact_atoms": 39, "contact_atoms_over_3.6_angstrom_from_the_semiconductors": 26, "structure_from_the_learned_potential": {"lattice_angstrom": [[0.0, 5.226, 0.0], [-12.955, 0.0, 0.0], [-6.652, -2.704, 35.399]], "species": ["Au", "Au", "Sn", "Au", "Au", "Sn", "Au", "Au", "Sn", "Sn", "Sn", "Sn", "Zn", "O", "O", "O", "O", "O", "O", "O", "Zn", "O", "Zn", "Zn", "Zn", "Zn", "O", "Zn", "Zn", "O", "O", "O", "Zn", "O", "O", "O", "O", "Zn", "Zn", "Zn", "Zn", "Zn", "O", "Zn", "O", "Zn", "O", "Zn", "O", "Zn", "O", "Zn", "O", "Zn", "O", "Zn", "O", "Zn", "O", "Zn", "O", "Zn", "O", "Zn", "O", "Zn", "O", "Zn", "O", "Zn", "O", "Zn", "O", "Zn", "O", "Zn", "O", "Zn", "O", "Zn", "O", "Zn", "O", "Zn", "O", "Zn", "O", "Zn", "O", "Zn", "O", "Zn", "O", "Zn", "O", "Zn", "O", "Zn", "O", "Zn", "O", "Zn", "O", "Zn", "O", "Zn", "Zn", "Zn", "Zn", "O", "O", "O", "O", "O", "Zn", "O", "O", "Zn", "O", "Zn", "Zn", "Zn", "Zn", "Zn", "O", "Zn", "O", "O", "O", "O", "O", "O", "Zn", "O", "Sn", "Sn", "Sn", "O", "Au", "Au", "Au", "Au", "Sn", "Sn", "Sn", "Au", "Au", "Sn", "Sn", "Sn", "Au", "Au", "Au", "Au", "Au", "Au", "Sn", "Sn", "Sn", "Sn", "Sn", "Sn"], "cartesian_positions_angstrom": [[-9.831, 3.248, -14.389], [-1.537, 3.063, -14.554], [-5.337, 4.049, -13.998], [-2.787, 5.276, -13.354], [-10.957, 0.565, -13.658], [-12.196, 3.16, -13.014], [-5.359, 1.505, -12.895], [-8.135, 0.082, -13.062], [-7.872, 2.682, -12.378], [-1.63, 5.21, -10.788], [-11.27, 0.521, -10.76], [-4.917, 5.309, -10.629], [-8.091, 5.194, -10.451], [-11.309, 2.575, -10.319], [-8.059, 3.159, -10.274], [-1.623, 3.305, -10.112], [-4.87, 3.37, -10.07], [-0.087, 0.552, -9.42], [-3.234, 0.617, -9.414], [-9.658, 0.525, -9.366], [-0.009, 2.653, -9.305], [-6.494, 0.595, -9.344], [-3.24, 2.657, -9.298], [-9.66, 2.611, -9.285], [-6.461, 2.605, -9.266], [-0.013, 5.192, -7.475], [-12.937, 3.22, -7.454], [-3.236, 5.187, -7.458], [-9.719, 5.187, -7.447], [-9.708, 3.211, -7.461], [-3.236, 3.218, -7.427], [-6.495, 3.212, -7.425], [-6.482, 5.182, -7.428], [-1.621, 0.615, -6.57], [-11.348, 0.606, -6.575], [-4.854, 0.611, -6.565], [-8.104, 0.604, -6.547], [-11.33, 2.585, -6.513], [-1.608, 2.597, -6.512], [-4.857, 2.592, -6.504], [-8.104, 2.579, -6.491], [-4.857, 0.005, -4.654], [-4.859, 3.253, -4.67], [-1.619, 0.006, -4.658], [-1.617, 3.253, -4.675], [-11.338, 0.005, -4.659], [-11.333, 3.25, -4.68], [-8.098, 0.0, -4.643], [-8.099, 3.25, -4.666], [-6.478, 2.62, -3.74], [-6.478, 0.64, -3.74], [-3.239, 2.62, -3.74], [-3.239, 0.64, -3.74], [0.0, 2.62, -3.74], [0.0, 0.64, -3.74], [-9.716, 2.62, -3.74], [-9.716, 0.64, -3.74], [-3.239, 0.008, -1.87], [-3.239, 3.253, -1.87], [0.0, 0.008, -1.87], [0.0, 3.253, -1.87], [-9.716, 0.008, -1.87], [-9.716, 3.253, -1.87], [-6.478, 0.008, -1.87], [-6.478, 3.253, -1.87], [-4.858, 2.62, -0.935], [-4.858, 0.64, -0.935], [-1.619, 2.62, -0.935], [-1.619, 0.64, -0.935], [-11.336, 2.62, -0.935], [-11.336, 0.64, -0.935], [-8.097, 2.62, -0.935], [-8.097, 0.64, -0.935], [-1.619, 0.008, 0.935], [-1.619, 3.253, 0.935], [-11.336, 0.008, 0.935], [-11.336, 3.253, 0.935], [-8.097, 0.008, 0.935], [-8.097, 3.253, 0.935], [-4.858, 0.008, 0.935], [-4.858, 3.253, 0.935], [-3.239, 2.62, 1.87], [-3.239, 0.64, 1.87], [0.0, 2.62, 1.87], [0.0, 0.64, 1.87], [-9.716, 2.62, 1.87], [-9.716, 0.64, 1.87], [-6.478, 2.62, 1.87], [-6.478, 0.64, 1.87], [0.0, 0.008, 3.74], [0.0, 3.253, 3.74], [-9.716, 0.008, 3.74], [-9.716, 3.253, 3.74], [-6.478, 0.008, 3.74], [-6.478, 3.253, 3.74], [-3.239, 0.008, 3.74], [-3.239, 3.253, 3.74], [-1.625, 2.611, 4.642], [-1.621, 0.639, 4.65], [-11.336, 2.612, 4.654], [-11.335, 0.637, 4.658], [-8.096, 2.621, 4.653], [-8.093, 0.647, 4.652], [-4.855, 2.624, 4.677], [-4.856, 0.642, 4.68], [-1.626, 5.214, 6.5], [-8.081, 5.235, 6.503], [-11.338, 5.217, 6.52], [-4.826, 5.234, 6.542], [-1.669, 3.24, 6.527], [-11.349, 3.233, 6.56], [-8.083, 3.256, 6.559], [-4.85, 3.249, 6.594], [-9.701, 0.632, 7.369], [-0.051, 2.589, 7.369], [-0.01, 0.592, 7.387], [-6.466, 0.648, 7.404], [-9.712, 2.618, 7.406], [-3.209, 0.619, 7.45], [-6.478, 2.628, 7.446], [-3.233, 2.617, 7.502], [-6.465, 0.472, 9.341], [-9.733, 0.5, 9.329], [-12.934, 0.499, 9.364], [-0.186, 2.538, 9.351], [-3.115, 0.458, 9.401], [-9.692, 2.571, 9.448], [-6.524, 2.568, 9.555], [-3.211, 2.544, 9.541], [-4.814, 5.034, 10.018], [-8.09, 5.07, 10.11], [-11.315, 5.1, 10.078], [-11.412, 3.209, 10.196], [-1.541, 5.028, 10.294], [-8.204, 3.169, 10.739], [-4.825, 3.158, 10.727], [-1.391, 3.099, 10.911], [-12.443, 2.875, 11.834], [-3.087, 2.707, 12.916], [-8.61, 2.874, 13.366], [-5.802, 3.595, 13.28], [-10.287, 5.136, 14.062], [-11.4, 2.5, 13.514], [-2.255, 0.134, 13.528], [-7.467, 0.465, 14.008], [0.043, 0.612, 14.874], [-4.722, 0.934, 14.52], [-8.732, 3.59, 16.125], [-0.054, 3.287, 16.041], [-4.439, 3.381, 15.848], [-11.047, 5.15, 16.982], [-2.336, 5.112, 16.412], [-6.497, 5.301, 16.658], [-10.912, 2.526, 17.822], [-2.281, 2.439, 17.503], [-6.393, 2.73, 17.798], [-8.629, 1.018, 18.182], [-0.189, 0.897, 18.654], [-4.343, 0.829, 18.414], [-10.479, 4.161, 20.015], [-1.958, 3.822, 19.79], [-7.047, 3.085, 20.433]]}, "structure_relaxed_in_r2scan": {"lattice_angstrom": [[0.0, 5.226, 0.0], [-12.955, 0.0, 0.0], [-6.623, -2.802, 35.453]], "species": ["Au", "Au", "Sn", "Au", "Au", "Sn", "Au", "Au", "Sn", "Sn", "Sn", "Sn", "Zn", "O", "O", "O", "O", "O", "O", "O", "Zn", "O", "Zn", "Zn", "Zn", "Zn", "O", "Zn", "Zn", "O", "O", "O", "Zn", "O", "O", "O", "O", "Zn", "Zn", "Zn", "Zn", "Zn", "O", "Zn", "O", "Zn", "O", "Zn", "O", "Zn", "O", "Zn", "O", "Zn", "O", "Zn", "O", "Zn", "O", "Zn", "O", "Zn", "O", "Zn", "O", "Zn", "O", "Zn", "O", "Zn", "O", "Zn", "O", "Zn", "O", "Zn", "O", "Zn", "O", "Zn", "O", "Zn", "O", "Zn", "O", "Zn", "O", "Zn", "O", "Zn", "O", "Zn", "O", "Zn", "O", "Zn", "O", "Zn", "O", "Zn", "O", "Zn", "O", "Zn", "O", "Zn", "Zn", "Zn", "Zn", "O", "O", "O", "O", "O", "Zn", "O", "O", "Zn", "O", "Zn", "Zn", "Zn", "Zn", "Zn", "O", "Zn", "O", "O", "O", "O", "O", "O", "Zn", "O", "Sn", "Sn", "Sn", "O", "Au", "Au", "Au", "Au", "Sn", "Sn", "Sn", "Au", "Au", "Sn", "Sn", "Sn", "Au", "Au", "Au", "Au", "Au", "Au", "Sn", "Sn", "Sn", "Sn", "Sn", "Sn"], "cartesian_positions_angstrom": [[-9.837, 3.37, -14.445], [-1.528, 3.14, -14.696], [-5.264, 4.006, -14.093], [-2.767, 5.288, -13.342], [-10.966, 0.671, -13.712], [-12.228, 3.192, -13.111], [-5.414, 1.446, -12.942], [-8.216, 0.087, -12.989], [-7.866, 2.684, -12.385], [-1.624, 5.213, -10.786], [-11.256, 0.544, -10.791], [-4.931, 5.319, -10.63], [-8.093, 5.197, -10.42], [-11.29, 2.569, -10.288], [-8.042, 3.171, -10.256], [-1.621, 3.321, -10.092], [-4.87, 3.403, -10.016], [-0.085, 0.56, -9.432], [-3.228, 0.621, -9.414], [-9.67, 0.521, -9.362], [-0.002, 2.656, -9.321], [-6.496, 0.604, -9.321], [-3.238, 2.651, -9.312], [-9.642, 2.612, -9.285], [-6.457, 2.609, -9.253], [-0.013, 5.197, -7.508], [-12.935, 3.224, -7.453], [-3.231, 5.188, -7.485], [-9.724, 5.187, -7.461], [-9.706, 3.212, -7.448], [-3.232, 3.221, -7.422], [-6.494, 3.214, -7.399], [-6.481, 5.182, -7.43], [-1.617, 0.615, -6.568], [-11.352, 0.607, -6.57], [-4.845, 0.612, -6.56], [-8.109, 0.603, -6.538], [-11.332, 2.586, -6.521], [-1.605, 2.597, -6.523], [-4.849, 2.593, -6.509], [-8.105, 2.576, -6.49], [-4.855, 0.004, -4.666], [-4.859, 3.252, -4.66], [-1.619, 0.005, -4.674], [-1.616, 3.251, -4.669], [-11.339, 0.004, -4.672], [-11.333, 3.248, -4.673], [-8.098, -0.002, -4.652], [-8.099, 3.249, -4.654], [-6.478, 2.62, -3.74], [-6.478, 0.64, -3.74], [-3.239, 2.62, -3.74], [-3.239, 0.64, -3.74], [0.0, 2.62, -3.74], [0.0, 0.64, -3.74], [-9.716, 2.62, -3.74], [-9.716, 0.64, -3.74], [-3.239, 0.008, -1.87], [-3.239, 3.253, -1.87], [0.0, 0.008, -1.87], [0.0, 3.253, -1.87], [-9.716, 0.008, -1.87], [-9.716, 3.253, -1.87], [-6.478, 0.008, -1.87], [-6.478, 3.253, -1.87], [-4.858, 2.62, -0.935], [-4.858, 0.64, -0.935], [-1.619, 2.62, -0.935], [-1.619, 0.64, -0.935], [-11.336, 2.62, -0.935], [-11.336, 0.64, -0.935], [-8.097, 2.62, -0.935], [-8.097, 0.64, -0.935], [-1.619, 0.008, 0.935], [-1.619, 3.253, 0.935], [-11.336, 0.008, 0.935], [-11.336, 3.253, 0.935], [-8.097, 0.008, 0.935], [-8.097, 3.253, 0.935], [-4.858, 0.008, 0.935], [-4.858, 3.253, 0.935], [-3.239, 2.62, 1.87], [-3.239, 0.64, 1.87], [0.0, 2.62, 1.87], [0.0, 0.64, 1.87], [-9.716, 2.62, 1.87], [-9.716, 0.64, 1.87], [-6.478, 2.62, 1.87], [-6.478, 0.64, 1.87], [0.0, 0.008, 3.74], [0.0, 3.253, 3.74], [-9.716, 0.008, 3.74], [-9.716, 3.253, 3.74], [-6.478, 0.008, 3.74], [-6.478, 3.253, 3.74], [-3.239, 0.008, 3.74], [-3.239, 3.253, 3.74], [-1.626, 2.61, 4.651], [-1.621, 0.64, 4.64], [-11.337, 2.61, 4.665], [-11.334, 0.638, 4.649], [-8.095, 2.62, 4.666], [-8.093, 0.648, 4.643], [-4.855, 2.623, 4.691], [-4.856, 0.642, 4.672], [-1.63, 5.217, 6.502], [-8.077, 5.24, 6.509], [-11.333, 5.219, 6.524], [-4.829, 5.237, 6.549], [-1.677, 3.244, 6.522], [-11.351, 3.236, 6.557], [-8.081, 3.262, 6.557], [-4.856, 3.252, 6.594], [-9.699, 0.641, 7.36], [-0.058, 2.596, 7.377], [-0.011, 0.601, 7.366], [-6.466, 0.656, 7.403], [-9.712, 2.626, 7.419], [-3.211, 0.626, 7.441], [-6.481, 2.638, 7.476], [-3.237, 2.624, 7.52], [-6.462, 0.469, 9.354], [-9.726, 0.501, 9.338], [-12.935, 0.499, 9.358], [-0.186, 2.532, 9.346], [-3.122, 0.463, 9.408], [-9.699, 2.566, 9.444], [-6.531, 2.559, 9.558], [-3.222, 2.535, 9.537], [-4.813, 5.013, 10.004], [-8.09, 5.044, 10.087], [-11.317, 5.093, 10.054], [-11.412, 3.203, 10.196], [-1.541, 5.013, 10.262], [-8.212, 3.154, 10.752], [-4.83, 3.145, 10.74], [-1.398, 3.093, 10.907], [-12.45, 2.89, 11.82], [-3.097, 2.768, 12.934], [-8.616, 2.86, 13.395], [-5.823, 3.642, 13.288], [-10.266, 5.164, 13.99], [-11.408, 2.576, 13.513], [-2.254, 0.185, 13.513], [-7.456, 0.483, 14.087], [0.06, 0.651, 14.831], [-4.707, 0.963, 14.495], [-8.749, 3.622, 16.154], [-0.077, 3.319, 16.067], [-4.418, 3.395, 15.876], [-11.027, 5.204, 16.908], [-2.325, 5.147, 16.389], [-6.456, 5.274, 16.691], [-10.971, 2.573, 17.892], [-2.282, 2.457, 17.53], [-6.396, 2.69, 17.775], [-8.663, 1.027, 18.114], [-0.214, 0.862, 18.621], [-4.328, 0.852, 18.416], [-10.406, 4.084, 20.091], [-1.975, 3.774, 19.866], [-7.02, 3.02, 20.424]]}}], "notes_on_the_results": {"known_limit": "This design's search didn't favour stoichiometric faces.", "notes": ["in cell 1 one or more of the contact's atoms have at least four O neighbours, as in their oxide, which the mixed layer's thickness can miss; the barrier is that of this reacted interface", "in cell 1 the two interfaces together hold much more O than the semiconductor's formula gives, as the search could add and remove atoms; a real contact with less O to draw on could have another barrier", "the chemical potentials given are in the middle of the range that the two crystals allow; the search could add or remove atoms at those, as if from a reservoir, and the interface energy includes what that gained; had the two crystals been their only source, with pure elements left over, the same cells would give about 1.4 J/m², or less if those elements reacted in turn", "at electron barriers under 0.37 eV the Fermi level is inside r²SCAN's own conduction band, whose electrons may hold the barrier up"]}, "run_times": ["structure search with the learned potential PET-MAD (162 atoms): 733 s on 16 vCPUs (Intel Xeon).", "r²SCAN relaxation in our DFT code (162 atoms): 451 s on 16 vCPUs (Intel Xeon).", "r²SCAN single point in our DFT code (162 atoms): 634 s on 16 vCPUs (AMD EPYC)."]}